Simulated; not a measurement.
{"formula": "Zn2Ga3Al", "space_group": "P2_1/m", "property": "optical response and colour of a metal", "method": {"name": "r²SCAN", "program": "dft", "known_error": "In our tests on 21 metals, its reflectance near 633 nm missed the measured one by 4 percentage points in the median, but by 19 to 28 in copper, TiN and AuAl₂, and in an earlier test by 38 in VN."}, "notes": ["The spectrum is that of independent particles, without local fields or spin–orbit coupling. The free electrons' damping isn't calculated, but taken as 0.1 eV. The transitions between bands are smeared by 0.1 eV, and their lifetimes, which would smooth peaks and dips, are left out.", "A reflectance is a flat surface's at normal incidence, and the colour is that of its mirror reflection in daylight. They and ε are means over polarisations. The film is free-standing and has that mean ε, and the sunlight is AM1.5G. The sphere is far smaller than the wavelength, and a value for a range is a mean over photon energy. The dip is the lowest clear local minimum from 390 to 750 nm, and its place is only rough.", "The lowest plasmon is taken as the first energy at which ε₁ rises through zero with an ε₂ under 2, or under 5 if that zero is sharp. The strongest peak of energy loss can lie far higher. Over 8 eV ε₁ often grazes zero, so the plasmon can be many eV wide, and another zero could have counted. Its energy hasn't been tested against measurement."], "caution": "The crystal's structure or ground state is in some doubt; see the notes after the results.", "structure": {"cell": {"a": 4.854, "b": 4.305, "c": 10.382, "beta": 93.28}, "sites": [["Zn", "2e", 0.0558, 0.25, 0.0724], ["Zn", "2e", 0.5814, 0.25, 0.4359], ["Ga", "2e", 0.0699, 0.25, 0.5676], ["Ga", "2e", 0.1199, 0.25, 0.823], ["Ga", "2e", 0.5422, 0.25, 0.1681], ["Al", "2e", 0.5993, 0.25, 0.702]], "relaxed_in": "r²SCAN", "starting_structure": "a calculated one from the Alexandria database"}, "values": {"unscreened_plasma_energy_of_free_electrons_eV": 5.3, "least_unscreened_plasma_energy_over_polarisations_eV": 3.55, "polarisation_of_plasmon_and_onset": "in the direction in which the crystal conducts best", "lowest_plasmon_eV": 13.68, "interband_onset_eV": null, "reflectance_percent": {"450 nm": 77, "550 nm": 74, "633 nm": 73, "650 nm": 73}, "permittivity_at_633_nm": {"ε1": -20, "ε2": 43}, "dip_in_reflectance": {"wavelength_nm": 720, "reflectance_percent": 71}, "interband_ε2": {"0.5 eV": 115, "0.75 eV": 88, "1 eV": 66, "1.25 eV": 57, "1.5 eV": 50, "2 eV": 41, "3 eV": 16, "5 eV": 3.0}, "plasmonic_quality_−ε1/ε2_at_633_nm": 0.46, "colour_CIELAB": {"L*": 89, "a*": 2, "b*": -2, "C*": 3}, "sunlight_absorbed_by_an_opaque_piece_percent": 25, "daylight_through_a_10_nm_film_percent": 10, "width_of_hyperbolic_range_eV": 0.0, "absorption_of_a_small_sphere_in_water_um2_per_um3": {"400 to 700 nm": 6.7, "700 to 1350 nm": 2.5}, "mean_interband_ε2_from_800_to_2500_nm": 71}, "ground_state": {"method": "r²SCAN", "program": "dft", "energy_above_hull_meV_per_atom": 70, "magnetic_order": "none"}, "notes_on_the_results": {"notes": ["The free electrons' plasma energy is 5.30 eV (6.1 along b, 5.9 perpendicular to the bc plane and 3.6 along c). The plasmon is given for light polarised in the direction in which the crystal conducts best. With the transitions between bands, the lowest plasmon lies at 13.68 eV, where that polarisation's ε₁ rises through zero and ε₂, with the free electrons' part, is 0.28.", "For light polarised in the direction in which the crystal conducts best, the ε₂ of the transitions between bands is already over 1 at 0.3 eV, the lowest energy that is looked at, so no onset is given. A clear window, in which it stays under 1 just above the plasmon, is looked for only where the plasmon lies under 5 eV.", "At 633 nm, by axis, ε is −31 + 46i nearly perpendicular to the bc plane, −23 + 37i along b and −5.4 + 45i at 7° from c. Depending on the polarisation, the reflectance runs from 68 to 78%, a contrast of 10 points.", "The absorption of a small sphere of it in water has no strong, clear peak between 0.5 and 5 eV, but rises to 54 μm² per μm³ by 5 eV. The sphere's plasmon needs ε₁ near −3.5 and a small ε₂.", "From 0.39 eV to 0.83 eV, ε₁ is negative for one polarisation and positive for another, and that is the widest of several such stretches. But to count as hyperbolic it has to be larger in size than ε₂ in both, and no such range is 0.05 eV wide. Within that stretch it comes nearest at 0.60 eV, where ε is −98 + 120i along b and 22 + 96i along c.", "The remaining notes are on the crystal's structure and ground state.", "The crystal's relaxation moved far from the starting structure."]}, "run_times": {"this_property": ["r²SCAN single point with independent-particle optics (12 atoms, 294 k-points, 147-point k-mesh for the optics, 132 bands, k·p interpolation between the k-points): 62 s on 16 vCPUs (Intel Xeon)."]}}